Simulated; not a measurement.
{"property": "core-level binding energies and their shifts (XPS)", "surface": "bare α-Al₂O₃(0001)", "species": "SiH2 (silylene), adsorbed whole. Its Si is bonded to 1 Al and 1 O of the surface.", "structure_from": "r²SCAN+rVV10 in our DFT code relaxed it, after a search with a learned potential. It's the lowest structure found in which the adsorbate stays whole, but the search also met a lower product of a reaction. In that functional it lies at -2.51 eV from the clean slab and the free adsorbate.", "series": ["Core levels after adsorption of SiHx on bare α-Al₂O₃(0001), changing the number of H", "Core levels after adsorption of SiH2 on bare oxides, changing the oxide", "Core levels after adsorption of SiH2 on α-Al₂O₃(0001), changing how the surface is ended"], "slab": "The slab was cut from the bulk crystal, with 4 Al–O₃–Al layers, of which the lowest is held. Its back is bare and relaxed. Here its cell has 56 Al, 84 O, Si and 2 H in all, on 1.37 nm², which makes 0.73 of the added species per nm².", "definition": "A binding energy is the energy that takes one electron out of that atom's core shell, with the other electrons relaxed and the nuclei held, as in the main line of an X-ray photoelectron spectrum (XPS). It counts from the clean face's vacuum level, with the substrate's own lines held where they are on the clean face, as spectra are aligned in practice. A measured spectrum counts from the sample's Fermi level, and so lies several eV lower, so it's the distances between the lines here, the substrate's included, that compare with one. A shift is this line less the other, so that a positive one is a higher binding energy. Its initial-state part is the change in the depth of the shell's Kohn–Sham level without a hole, and its final-state part is the rest, which is negative where the hole is better screened. Satellites, multiplets and vibrations are left out.", "method": "Plane-wave PAW DFT in VASP 6.6.1, in r²SCAN, HSE06 and PBEsol, all on that one structure, with a cutoff of 450 eV, real-space projectors, Gaussian smearing of 0.05 eV, the Γ point, and the Coulomb kernel cut off across the vacuum. The PAW files are Al_GW, O, Si_GW and H. Each energy is the difference of two self-consistent total energies, with and without the hole (ΔSCF). The hole is spherical and has no spin, and the rest of the core is frozen. The runs have no spin. The electron leaves the slab. Our own classical correction turns the thin slab, with a hole in every cell, into a thick solid with one hole. It treats the hole as a charge in a layered dielectric (after Komsa and Pasquarello, Phys. Rev. Lett. 110, 095505, 2013), whose permittivity is the slab's own answer to a field in r²SCAN. With a hole the bands' fillings are held, with few or no empty bands, so VASP's warnings of too few bands and of their order are expected. The energy is minimised until a step gains under 3 meV, or for at most 16 steps (twice, if those still gain over 30), in PBEsol from the ground state's orbitals, and then in each other functional from the last one's. That aims at the state which grows out of the ground state, though where the hole pulls an empty level down, electrons can drift into it. Charges are Bader's, from critic2, and count the hole's own. They're only a rough guide to a shift, since a hole makes its atom's basin swell, and the border between two atoms of one element moves easily. So a species' gain of Bader electrons overstates what the hole draws from the slab, most of all where its atom is bonded to the surface. A bond here is a distance within about 0.4 Å of the sum of two covalent radii.", "scale": "The calculation gives only differences, so each functional is made to match one measured line of each element, which no shift depends on: Si 2p3/2 at 107.1 eV in SiH4 gas (our estimate from the 107.3 eV that Ozaki et al., 2016 give for Si 2p, which we take for the doublet's centre); O 1s at 539.9 eV in H2O gas (as given by Ozaki et al., 2016); Al 2p3/2 at 72.7 eV from the Fermi level in aluminium (as given by Preobrajenski et al., 2021), with HSE06 made to match r²SCAN on AlCl3 gas instead. ", "known_errors": "Our lab check was on OH, water and small molecules on oxides, half of them on TiO₂. r²SCAN missed 14 measured shifts between two lines of one element in one sample by 0.30 eV on average, or 11% of their mean size (HSE06 by 0.31 eV and PBEsol by 0.29 eV), and by 1.1 at most, and had the right sign in 14 of the 14 of 0.2 eV or more. It missed 4 distances between lines of unlike elements by 0.34 eV on average, or 0.16% (HSE06 by 0.26 eV and PBEsol by 0.53 eV), and by 0.5 at most. That met our own marks. It had no case like this one, with such a species on this sort of substrate, so these values' errors may be larger. The scale of Al is set in a metallic crystal, and carries over to other materials less well. On such scales r²SCAN's binding energies of gases were off from measurements by -0.1 to +0.1 eV for Sn, -1.2 to -0.3 eV for Ti, -1.1 to -0.3 eV for Cr, +0.3 to +0.4 eV for Fe and +0.2 to +0.9 eV for Co (at most 0.3%), and no other element was tested. A distance between such a line and another element's has that error too, and shifts between like compounds should be surer. On the molecules by which we chose the PAW files, r²SCAN's shifts differed on average from those of all-electron PySCF, whose whole core relaxes, by 0.18 eV for Si (7%; 6 molecules; 0.11 eV in the final-state part alone), 0.03 eV for O (2%; 8 molecules; 0.05 eV in the final-state part alone) and 0.15 eV for Al (6%; 6 molecules; 0.09 eV in the final-state part alone). In tests on a few insulators and semiconductors, a line moved by 0.03 eV on average and 0.16 at most with the holes twice as far apart, at the same coverage (21 holes, in PBEsol); by 0.03 eV on average and 0.10 at most with a thicker slab (9 holes, in PBEsol); by 0.01 eV on average and 0.08 at most with a finer k-mesh (15 holes, in PBEsol); by 0.03 eV on average and 0.13 at most with a cutoff of 600 eV and exact projectors (9 holes, in r²SCAN). Between our thin slabs of one compound, the distance of the substrate's own lines from each other varies by up to about 0.4 eV (0.7 in SrTiO₃). No shift of a surface species from a free molecule was checked against measurements, and such a one also has the error of the face's vacuum level. The lines are for this coverage, and include the field of the species in the other cells. In three PBEsol tests outside metals, a quarter of the coverage moved a line by 0.14 to 0.37 eV, or 14 to 27% of the species' change to the vacuum level. A line also depends on its structure: bonds 0.02 Å shorter moved one molecule's Hf 4f by 0.22 eV.", "substrate": {"about": "Its own lines are of a hole on one atom near the clean slab's middle, which is only 3 Å under its outermost atoms, moved by their initial-state shifts to the mean of that element's atoms there.", "binding_energy_eV": {"Al 2p3/2": {"r²SCAN": 78.69, "HSE06": 78.57, "PBEsol": 78.47}, "O 1s": {"r²SCAN": 535.34, "HSE06": 535.24, "PBEsol": 535.46}}, "electronic_permittivity_in_the_slab's_middle_in_r²SCAN": 3.2, "change_of_the_vacuum_level_from_the_clean_face's_in_r²SCAN_eV": 0.14}, "lines": [{"line": "Si 2p3/2", "atom": "Si1", "which_is": "Si in SiH2, bonded to 2 H, and to O and Al of the surface", "atoms_like_it_with_itself": 1, "bond_lengths_ang": {"H": [1.49, 1.49], "surface O": [1.81], "surface Al": [2.32]}, "height_over_the_clean_face's_outermost_heavy_atom_ang": 1.8, "binding_energy_eV": {"r²SCAN": 105.36, "HSE06": 105.41, "PBEsol": 105.4}, "shifts": [{"from": "free SiH2's Si bonded to 2 H", "eV": {"r²SCAN": -2.93, "HSE06": -2.9, "PBEsol": -3.02}, "initial-state_part_in_r²SCAN_eV": -0.84, "final-state_part_in_r²SCAN_eV": -2.09}], "in_r²SCAN": {"bader_charge_without_and_with_the_hole_e": [1.45, 1.12], "species'_gain_of_bader_electrons_with_the_hole": 0.44, "correction_for_the_hole's_images_already_included_eV": 2.36}}, {"line": "O 1s", "atom": "O2", "which_is": "surface O bonded to 3 Al, and to Si of the species", "atoms_like_it_with_itself": 1, "bond_lengths_ang": {"Al": [1.87, 1.9, 2.03], "species Si": [1.81]}, "height_over_the_clean_face's_outermost_heavy_atom_ang": 0.0, "binding_energy_eV": {"r²SCAN": 536.42, "HSE06": 536.31, "PBEsol": 536.52}, "shifts": [{"from": "the substrate's own line", "eV": {"r²SCAN": 1.08, "HSE06": 1.07, "PBEsol": 1.05}, "initial-state_part_in_r²SCAN_eV": 1.08, "final-state_part_in_r²SCAN_eV": 0.0}], "in_r²SCAN": {"bader_charge_without_and_with_the_hole_e": [-1.69, -0.99], "correction_for_the_hole's_images_already_included_eV": 2.24}}, {"line": "Al 2p3/2", "atom": "Al3", "which_is": "surface Al bonded to 3 O, and to Si of the species", "atoms_like_it_with_itself": 1, "bond_lengths_ang": {"O": [1.71, 1.71, 1.9], "species Si": [2.32]}, "height_over_the_clean_face's_outermost_heavy_atom_ang": 0.5, "binding_energy_eV": {"r²SCAN": 78.27, "HSE06": 78.23, "PBEsol": 78.2}, "shifts": [{"from": "the substrate's own line", "eV": {"r²SCAN": -0.42, "HSE06": -0.34, "PBEsol": -0.27}, "initial-state_part_in_r²SCAN_eV": -0.37, "final-state_part_in_r²SCAN_eV": -0.05}], "in_r²SCAN": {"bader_charge_without_and_with_the_hole_e": [2.34, 2.16], "correction_for_the_hole's_images_already_included_eV": 2.25}}], "agreement_of_the_functionals": {"shifts_whose_sign_they_agree_on": 3, "shifts_whose_sign_they_disagree_on": 0, "their_mean_span": "0.10 eV, or 7% of the shifts' mean size"}, "clean_face's_top_atoms'_binding_energies_in_r²SCAN_eV": ["Al bonded to 3 O, 0.0 Å deep: 79.04", "O bonded to 3 Al, 0.1 Å deep: 535.48", "Al bonded to 6 O, 1.0 Å deep: 78.19", "Al bonded to 6 O, 1.3 Å deep: 78.65"], "structure": {"about": "In Å, with z along the outward normal. The atoms with lines are numbered, and the rest of the species and the slab's nearest atoms follow.", "cell_ang": [[12.576, 0.0, 0.0], [-6.288, 10.891, 0.0], [0.0, 0.0, 19.0]], "atoms": ["Si1 0.00 0.00 0.00", "O2 -0.03 0.13 -1.80", "Al3 -1.75 0.78 -1.31", "H 1.20 0.77 0.44", "H 0.28 -1.40 0.41", "O -1.89 2.36 -1.93", "O -2.89 -0.33 -1.95", "Al 1.09 1.24 -2.80", "Al 0.19 -1.39 -3.12", "O -0.96 -2.28 -1.93", "O 1.59 -1.89 -1.94", "O 1.36 -0.23 -4.05", "O 2.60 0.81 -1.93", "O 0.69 2.74 -1.90", "O -0.29 1.69 -4.04", "O -1.37 -0.92 -4.07", "O -4.51 1.68 -1.91", "Al -3.40 2.78 -2.80", "Al -2.49 -1.85 -2.78", "Al 2.91 -0.85 -1.81", "Al -4.28 0.20 -3.07", "O -3.13 1.35 -4.09", "Al -0.72 3.28 -3.05", "Al -0.71 -3.95 -1.78", "Al -1.61 0.71 -4.92"]}, "run_times": ["the ground state of a slab in VASP, in PBEsol and then r²SCAN and then HSE06, with its answer to a field (143 atoms): 2,513 s on 16 vCPUs (AMD EPYC).", "a core hole of a slab in VASP, in PBEsol and then r²SCAN and then HSE06, 3 runs (143 atoms): 807 to 886 s each on 16 vCPUs (AMD EPYC, Intel Xeon)."]}